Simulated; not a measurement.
{"formula": "Mg2NF", "space_group": "I4_1/amd", "property": "self-trapping of a carrier as a small polaron", "of": {"carrier": "electron"}, "method": {"name": "r²SCAN supercell at one k-point, searched from several distortions in PBEsol, with the carrier's self-interaction avoided by taking its energy from an orbital of the distorted, neutral cell and its forces from a run with a twentieth of it", "program": "VASP 6.6.1, with our DFT code for the permittivities", "known_error": "In 34 cases in oxides and halides, of which only three were free holes, it agreed with measurement on whether a carrier traps itself."}, "notes": ["A starting distortion around a single atom was calculated for Mg, and for no other element.", "The remaining notes are on the crystal's structure and ground state.", "The gap in r²SCAN is typically 20 to 30% too narrow, by our tests."], "values": {"trapping_energy_eV": 0.0}, "structure": {"origin_choice": 2, "cell": {"a": 4.173, "c": 10.054}, "sites": [["Mg", "8e", 0, 0.25, 0.0874], ["N", "4a", 0, 0.75, 0.125], ["F", "4b", 0, 0.25, 0.375]], "relaxed_in": "r²SCAN", "starting_structure": "a calculated one from the Materials Project"}, "ground_state": {"method": "r²SCAN", "program": "our DFT code", "energy_above_hull_meV_per_atom": 4, "magnetic_order": "none"}, "notes_on_the_results": {"notes": ["The supercell has 72 atoms, and its images lie 10.1 Å apart. In that cell, at one mean-value k-point, away from Γ, VASP relaxed two starting distortions with PBEsol, in which none bound the electron, and then the likeliest of them with r²SCAN. In r²SCAN, at that k-point, the undistorted cell's lowest empty orbital is 47% on N, 35% on Mg and 18% on F, counting only what lies within spheres about the atoms, which would miss much of it if it is s-like.", "No self-trapped electron was found. From the likeliest starting structure it spread too far to count as localised in both functionals, even when the forces that it exerts on the atoms were artificially increased. So the trapping energy is given as 0. A large polaron, wider than the cell, isn't ruled out."]}, "run_times": {"this_property": ["Our DFT code, r²SCAN single point (8 atoms, 128 k-points): 5 s on 4 vCPUs (AMD EPYC).", "Our DFT code, r²SCAN DFPT Γ-point phonons, permittivity and Born charges with their ground state (8 atoms, 200 k-points, further k-points of its own for the field's response): 12 s on 16 vCPUs (AMD EPYC)."]}}